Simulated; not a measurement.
{"material": "amorphous SiO₂/largely crystalline HfO₂ with an oxide layer of 75% Ce and 25% Ga", "family": "dipole layers between amorphous silica and largely crystalline hafnia", "design": {"dopant": "Ce", "codopant": "Ga", "share": 25}, "added_cations_1e14_per_cm2": {"Ce": 5.44, "Ga": 1.81}, "method": "Learned potentials made this structure. NEP89 quenched the two films, and PET-MAD relaxed them, and then, with every mass set to 25 u, melted the middle of the stack at 5000 K, held it at 3200 K for 4.5 ps, cooled it to 1400 K in 9 ps and then to 100 K, and relaxed it. r²SCAN at 500 eV (PAW, Γ point, dipole correction) then relaxed it for up to 12 steps, towards 0.12 eV/Å. Atoms tagged 0 stayed where the potentials put them, and those tagged 2 moved as one body. The undoped stacks' and crystalline oxides' values were calculated beforehand in the DFT code, with the same PAW files. A threshold shift is the vacuum step of a blank, which is the same stack with a layer of HfO₂, less this stack's.", "check_against_measurements": "This method missed its check: for six elements, differences between mean shifts were 0.32 V off, where 0.25 was allowed and predicting no change gives 0.44. That supports a large change's direction, and not its size. The other quantities are unchecked. No measured shift was compared for Ce. No measured shift was compared for Ga.", "limits": "There is no silicon channel, gate metal or fixed charge, and the layer was put at the interface by hand. The potentials have no explicit long-range electrostatics. PET-MAD's energies favour large dipoles more than r²SCAN's do, so it probably exaggerates differences between layers. The slab's free faces can set its gap. The melt's height is fixed by an assumed volume for each oxide, which the added thickness mostly repeats.", "note": "This is one small glass. Its step scatters from glass to glass by 0.6 to 1.2 V, depending on the layer, so only the mean of many is a prediction. A state's shares are as the DFT code divides it among the atoms, and another division would give other shares.", "zero_of_the_shifts": "The blank only adds HfO₂ to HfO₂, which should shift nothing, yet its vacuum step lies 0.26 ± 0.05 V from that of the stack with no layer, for an unknown cause. So the zero of these shifts is unsure by about that much, and those from the blank were mostly more negative than the measured ones.", "threshold_shift_of_all_cells_V": {"mean": -0.463, "standard_error": 0.065, "cells": 123, "mean_from_the_stack_with_no_layer": -0.201}, "r2SCAN": {"vacuum_step_hafnia_less_silica_eV": -1.698, "slab_gap_eV": 1.332, "highest_filled_state_shares": {"O": 0.9, "Si": 0.01, "Hf": 0.02, "Ce": 0.06, "Ga": 0.0}, "lowest_empty_state_shares": {"O": 0.04, "Si": 0.0, "Hf": 0.0, "Ce": 0.96, "Ga": 0.0}, "threshold_shift_V": 0.596, "largest_force_left_eV_per_angstrom": 0.162, "dopants": {"Ce": {"effective_coordination_number": 4.51, "oxygen_bond_angstrom": 2.213, "share_of_its_oxygens_on_Si": 0.41, "share_of_its_oxygens_on_Hf": 0.74}, "Ga": {"effective_coordination_number": 4.78, "oxygen_bond_angstrom": 1.902, "share_of_its_oxygens_on_Si": 0.2, "share_of_its_oxygens_on_Hf": 0.9}}, "Si_O_Si_bridges": 41, "oxygens_on_one_Si": 15, "O_O_bonds": 0}, "structure_from_the_learned_potentials": {"cell_angstrom": [10.5, 10.5, 29.0], "elements": "O Si O Si O O Si Si O Si O Si O O O O Si O O O O Si Si O O O Si O O O O O Si O O O O Si O O O O Si O O Si Si Si O O O Si O O Si O O O O O O Si Si O O O O O Si Si Si Si O O O O O Hf O Hf O Hf O O O O Hf O O O Hf O O O Hf Hf O O O O O Hf O O O Hf O O O O O Hf Hf Hf Hf Hf Hf O O Hf O O O O Hf Hf O Hf O O Hf O Hf O O O O Hf Hf Hf O O O O O O O O O Ce Ce O O Ga Ga O O O Ce O O Ce O O Ce Ce O", "tags": "11000111100000111010100001100110101010001001010000001100100111111111110012121112111122121221121111122122122212211212212221221212222211112212121111111111111111111111111", "positions_angstrom": [[1.427, 9.896, 13.162], [7.134, 2.276, 11.158], [5.775, 4.204, 5.419], [0.482, 7.724, 6.062], [7.397, 4.171, 7.429], [2.646, 3.54, 9.816], [5.721, 10.203, 10.888], [4.98, 9.782, 15.078], [5.964, 1.196, 11.499], [7.151, 4.893, 5.982], [1.87, 5.605, 8.298], [2.647, 4.184, 8.308], [4.549, 8.046, 6.32], [10.038, 4.964, 7.294], [7.053, 2.613, 9.554], [6.507, 5.339, 10.488], [6.104, 6.696, 9.762], [0.224, 9.252, 5.518], [7.423, 7.71, 9.689], [6.677, 8.81, 7.433], [3.346, 1.947, 11.895], [1.114, 0.074, 5.971], [10.056, 5.0, 5.663], [2.691, 8.866, 8.224], [0.391, 0.531, 7.339], [0.962, 1.97, 11.419], [2.424, 2.11, 10.577], [0.072, 7.45, 7.638], [1.223, 1.496, 5.19], [10.249, 6.02, 9.857], [1.517, 9.365, 10.478], [8.544, 4.627, 5.158], [2.771, 9.839, 9.571], [0.797, 4.043, 5.182], [2.547, 0.959, 9.422], [3.434, 2.932, 5.474], [6.785, 10.205, 9.644], [5.918, 7.465, 6.951], [4.088, 4.281, 7.573], [10.306, 6.548, 5.18], [1.254, 6.968, 14.47], [8.363, 1.619, 7.524], [0.286, 5.98, 8.318], [0.517, 5.316, 12.402], [2.669, 10.062, 6.024], [6.822, 5.18, 12.1], [9.507, 0.617, 8.146], [7.537, 9.067, 8.779], [5.611, 6.534, 8.244], [2.092, 7.518, 6.01], [8.942, 9.605, 8.251], [4.738, 3.371, 6.376], [8.587, 1.583, 11.6], [9.979, 1.268, 9.516], [7.131, 2.637, 7.914], [1.788, 3.089, 7.436], [9.739, 3.703, 10.654], [5.706, 2.26, 7.147], [6.842, 6.506, 6.014], [10.404, 4.871, 15.046], [4.223, 9.828, 10.334], [9.93, 2.125, 10.855], [1.029, 5.432, 13.958], [7.049, 3.523, 12.175], [8.764, 2.268, 16.615], [4.796, 7.204, 10.565], [6.081, 9.105, 12.009], [2.385, 7.684, 12.187], [1.179, 8.782, 11.956], [9.879, 5.21, 11.248], [1.808, 2.898, 5.798], [3.081, 8.616, 6.658], [1.932, 0.375, 15.575], [2.05, 9.083, 23.838], [2.537, 8.223, 16.768], [5.551, 9.081, 23.834], [0.437, 0.484, 18.088], [0.454, 6.532, 19.646], [3.799, 9.037, 14.255], [3.802, 2.683, 23.4], [3.467, 5.616, 17.859], [3.619, 1.239, 19.664], [2.195, 7.841, 19.587], [1.897, 0.146, 20.189], [3.804, 4.153, 22.009], [7.303, 4.152, 22.018], [4.397, 4.531, 14.649], [2.06, 6.64, 23.782], [2.103, 5.356, 20.226], [0.3, 4.156, 22.021], [7.3, 2.679, 23.404], [0.754, 2.893, 17.07], [5.539, 0.351, 20.074], [9.05, 6.639, 23.789], [3.765, 6.472, 19.692], [0.051, 1.034, 16.074], [6.481, 9.841, 14.443], [9.224, 2.908, 19.286], [7.132, 8.511, 19.446], [2.054, 3.832, 23.83], [7.305, 1.427, 21.818], [5.821, 9.568, 18.288], [3.809, 6.681, 21.824], [0.293, 1.43, 21.823], [9.089, 5.791, 20.192], [5.554, 5.27, 22.306], [0.298, 9.401, 22.024], [7.304, 6.679, 21.827], [5.163, 8.908, 16.436], [3.799, 9.401, 22.017], [9.049, 3.83, 23.838], [1.724, 8.824, 14.958], [0.274, 1.626, 19.708], [3.802, 7.932, 23.41], [1.678, 9.314, 18.268], [0.3, 7.935, 23.417], [9.051, 5.271, 22.314], [1.99, 2.674, 19.548], [5.552, 1.387, 23.77], [7.301, 7.931, 23.414], [3.8, 1.426, 21.818], [0.167, 9.243, 16.26], [7.303, 9.399, 22.019], [5.552, 6.637, 23.783], [8.939, 8.281, 16.971], [0.299, 2.683, 23.408], [4.908, 7.671, 18.517], [5.552, 0.015, 22.301], [0.303, 6.682, 21.832], [9.049, 9.082, 23.842], [2.049, 0.018, 22.306], [5.548, 3.829, 23.83], [7.312, 6.613, 19.579], [10.366, 8.133, 18.574], [0.672, 5.271, 18.068], [8.187, 6.461, 17.704], [2.049, 1.391, 23.774], [9.049, 0.019, 22.307], [2.379, 3.861, 17.873], [2.054, 5.272, 22.308], [5.616, 5.568, 20.144], [9.047, 1.388, 23.781], [3.629, 10.273, 18.32], [4.52, 6.361, 15.274], [6.684, 6.747, 12.888], [8.518, 5.631, 12.012], [2.448, 4.599, 13.969], [9.033, 0.339, 14.849], [6.164, 1.188, 17.572], [4.465, 7.406, 12.599], [7.304, 1.197, 15.408], [3.28, 3.285, 16.076], [5.858, 3.291, 15.511], [4.108, 7.237, 16.816], [4.778, 2.251, 16.679], [5.197, 4.99, 12.866], [4.174, 2.739, 18.422], [0.502, 2.16, 14.404], [8.159, 8.335, 13.167], [7.686, 9.76, 17.255], [4.632, 0.862, 15.318], [2.271, 1.651, 13.76], [8.611, 7.77, 15.05], [10.107, 8.378, 12.133], [9.605, 4.338, 16.897], [7.534, 1.673, 19.435], [9.05, 0.42, 20.169]]}, "structure_after_r2SCAN": {"cell_angstrom": [10.5, 10.5, 29.0], "elements": "O Si O Si O O Si Si O Si O Si O O O O Si O O O O Si Si O O O Si O O O O O Si O O O O Si O O O O Si O O Si Si Si O O O Si O O Si O O O O O O Si Si O O O O O Si Si Si Si O O O O O Hf O Hf O Hf O O O O Hf O O O Hf O O O Hf Hf O O O O O Hf O O O Hf O O O O O Hf Hf Hf Hf Hf Hf O O Hf O O O O Hf Hf O Hf O O Hf O Hf O O O O Hf Hf Hf O O O O O O O O O Ce Ce O O Ga Ga O O O Ce O O Ce O O Ce Ce O", "tags": "11000111100000111010100001100110101010001001010000001100100111111111110012121112111122121221121111122122122212211212212221221212222211112212121111111111111111111111111", "positions_angstrom": [[1.406, 10.088, 13.029], [7.178, 2.26, 11.135], [5.775, 4.204, 5.419], [0.482, 7.724, 6.062], [7.397, 4.171, 7.429], [2.666, 3.566, 9.815], [5.732, 10.207, 10.849], [5.217, 9.912, 14.726], [6.034, 1.167, 11.529], [7.151, 4.893, 5.982], [1.87, 5.605, 8.298], [2.647, 4.184, 8.308], [4.549, 8.046, 6.32], [10.038, 4.964, 7.294], [7.057, 2.605, 9.554], [6.567, 5.304, 10.416], [6.123, 6.675, 9.741], [0.224, 9.252, 5.518], [7.42, 7.718, 9.703], [6.677, 8.81, 7.433], [3.437, 1.914, 11.798], [1.114, 0.074, 5.971], [10.056, 5.0, 5.663], [2.691, 8.866, 8.224], [0.391, 0.531, 7.339], [1.006, 2.001, 11.377], [2.455, 2.124, 10.544], [0.072, 7.45, 7.638], [1.223, 1.496, 5.19], [10.241, 6.028, 9.846], [1.568, 9.348, 10.416], [8.544, 4.627, 5.158], [2.797, 9.877, 9.515], [0.797, 4.043, 5.182], [2.552, 0.986, 9.368], [3.434, 2.932, 5.474], [6.808, 10.233, 9.624], [5.918, 7.465, 6.951], [4.088, 4.281, 7.573], [10.306, 6.548, 5.18], [1.297, 6.791, 14.556], [8.363, 1.619, 7.524], [0.286, 5.98, 8.318], [0.566, 5.31, 12.336], [2.669, 10.062, 6.024], [6.85, 5.161, 12.033], [9.507, 0.617, 8.146], [7.537, 9.067, 8.779], [5.611, 6.534, 8.244], [2.092, 7.518, 6.01], [8.942, 9.605, 8.251], [4.738, 3.371, 6.376], [8.633, 1.589, 11.627], [9.961, 1.235, 9.533], [7.131, 2.637, 7.914], [1.788, 3.089, 7.436], [9.736, 3.695, 10.617], [5.706, 2.26, 7.147], [6.842, 6.506, 6.014], [10.446, 4.66, 14.893], [4.247, 9.861, 10.276], [9.976, 2.127, 10.844], [1.079, 5.332, 13.895], [7.118, 3.493, 12.184], [8.965, 2.143, 16.405], [4.768, 7.147, 10.496], [6.068, 9.044, 11.901], [2.253, 7.848, 12.459], [1.14, 8.925, 11.897], [9.9, 5.199, 11.218], [1.808, 2.898, 5.798], [3.081, 8.616, 6.658], [2.121, 0.221, 15.445], [2.559, 9.009, 23.397], [2.785, 8.236, 16.406], [6.059, 9.007, 23.393], [0.711, 0.235, 17.762], [0.932, 6.489, 19.227], [4.001, 9.181, 13.926], [4.31, 2.61, 22.959], [3.898, 5.559, 17.403], [4.127, 1.216, 19.28], [2.643, 7.769, 19.247], [2.384, 0.098, 19.752], [4.312, 4.079, 21.568], [7.811, 4.078, 21.577], [4.457, 4.549, 14.474], [2.568, 6.566, 23.341], [2.603, 5.234, 19.735], [0.809, 4.082, 21.58], [7.808, 2.605, 22.964], [1.042, 2.674, 17.183], [6.038, 0.256, 19.609], [9.558, 6.565, 23.348], [4.236, 6.393, 19.261], [0.176, 0.828, 15.799], [6.709, 10.069, 14.099], [9.57, 2.811, 18.963], [7.478, 8.298, 18.978], [2.563, 3.758, 23.389], [7.813, 1.353, 21.377], [6.174, 9.489, 17.85], [4.317, 6.607, 21.383], [0.801, 1.356, 21.382], [9.61, 5.656, 19.756], [6.062, 5.196, 21.865], [0.807, 9.328, 21.583], [7.812, 6.606, 21.386], [5.49, 8.921, 15.99], [4.308, 9.327, 21.576], [9.557, 3.756, 23.397], [1.896, 8.706, 14.59], [0.75, 1.611, 19.215], [4.31, 7.858, 22.97], [2.158, 9.307, 18.008], [0.809, 7.861, 22.976], [9.559, 5.197, 21.873], [2.509, 2.598, 19.322], [6.06, 1.313, 23.329], [7.809, 7.858, 22.973], [4.308, 1.352, 21.377], [0.172, 9.156, 15.635], [7.811, 9.325, 21.579], [6.06, 6.563, 23.342], [9.238, 8.205, 16.706], [0.808, 2.609, 22.967], [5.192, 7.677, 18.07], [6.06, -0.059, 21.86], [0.811, 6.608, 21.391], [9.557, 9.008, 23.401], [2.558, -0.056, 21.866], [6.056, 3.755, 23.39], [7.785, 6.448, 19.219], [10.816, 8.03, 18.13], [1.115, 5.225, 17.652], [8.619, 6.248, 17.35], [2.557, 1.317, 23.334], [9.557, -0.055, 21.867], [2.726, 3.828, 17.678], [2.562, 5.198, 21.867], [6.066, 5.481, 19.695], [9.555, 1.314, 23.34], [4.07, 10.262, 17.909], [4.588, 6.463, 14.826], [6.663, 6.713, 12.769], [8.543, 5.608, 11.994], [2.522, 4.535, 13.84], [9.151, 0.435, 14.412], [6.461, 1.065, 17.007], [4.476, 7.387, 12.503], [7.561, 1.562, 14.691], [3.474, 3.173, 15.842], [6.059, 3.377, 15.208], [4.348, 7.272, 16.431], [5.08, 2.212, 16.365], [5.206, 4.914, 12.688], [4.644, 2.76, 18.114], [0.716, 2.146, 14.401], [8.139, 8.348, 13.024], [8.189, 9.808, 17.165], [4.76, 0.963, 14.93], [2.525, 1.608, 13.758], [8.45, 7.741, 14.912], [10.098, 8.471, 12.033], [9.871, 4.184, 16.85], [8.077, 1.311, 18.771], [9.585, 0.29, 19.75]]}, "run_times": ["melt and quench of 2 cells with the learned potential PET-MAD, 64 runs (167 atoms): 2,063 to 5,001 s each on 4 vCPUs (AMD EPYC, Intel Xeon).", "r²SCAN relaxation, 128 runs (167 atoms): 434 to 13,799 s each on 16 vCPUs (AMD EPYC, Intel Xeon).", "HSE06 single point, 4 runs (167 atoms): 563 to 1,136 s each on 16 vCPUs (AMD EPYC, Intel Xeon)."]}